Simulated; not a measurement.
{"formula": "Ca5Cr3O12Cl", "space_group": "P6_3", "property": "Bader charges", "method": {"name": "r²SCAN+U (U = 1 eV on Cr), with Bader's analysis of the density", "program": "our DFT code", "known_error": "In our tests on over 100 crystals, our DFT code's and VASP's mean charges of an element differed by 0.01 e in the median, and by about 0.3 e at most, in perchlorates, where our DFT code's match a calculation with all the electrons."}, "notes": ["Sites are numbered by element in the order of the structure's list, and are given only where an element's atoms differ by 0.05 e or more.", "A Bader charge is not an oxidation state: in a salt it's usually smaller, and in an alloy it also counts how the atoms share the space.", "Our own script averages the atoms' charges, and gives any maximum of the density on a bond between two like atoms of a non-metal or metalloid to those atoms.", "The remaining notes are on the crystal's structure and ground state.", "r²SCAN+U can choose the wrong magnetic order, or give one to a crystal that really has none."], "caution": "The crystal's structure or ground state is in some doubt; see the notes after the results.", "values": {"mean_charges_e": {"Ca": 1.64, "Cr": 2.09, "Cl": -0.82, "O": -1.14}, "charges_of_unlike_sites_e": {"O1": -1.14, "O2": -1.12, "O3": -1.19, "O4": -1.1}, "mean_basin_volumes_Å3": {"Ca": 12.2, "Cr": 7.7, "Cl": 30.0, "O": 15.5}}, "structure": {"cell": {"a": 10.174, "c": 6.709}, "sites": [["Ca", "2b", "1/3", "2/3", 0], ["Ca", "2b", "1/3", "2/3", 0.4986], ["Ca", "6c", 0.0336, 0.2778, 0.75], ["Cr", "6c", 0.0302, 0.6187, 0.7531], ["Cl", "2a", 0, 0, 0.3535], ["O", "6c", 0.0854, 0.7403, 0.5562], ["O", "6c", 0.0933, 0.7363, 0.9525], ["O", "6c", 0.1439, 0.5372, 0.7472], ["O", "6c", 0.1509, 0.5208, 0.2507]], "relaxed_in": "r²SCAN+U (U = 1 eV on Cr)", "starting_structure": "a calculated one from the Materials Project"}, "ground_state": {"method": "r²SCAN+U", "program": "our DFT code", "energy_above_hull_meV_per_atom": 3, "magnetic_order": "ferrimagnetic", "kind_of_order_is_decided_in_this_method": false}, "notes_on_the_results": {"notes": ["The remaining notes are on the crystal's structure and ground state.", "The crystal's relaxation began in space group P6_3/m with 42 atoms in the primitive cell, and didn't keep that symmetry.", "The magnetic order is undecided, since the lowest states are too close to rank with confidence.", "In our tests on oxides of tetravalent or pentavalent Cr, so narrow a gap in r²SCAN with a U was typically a quarter of HSE06's. So it may be several times too narrow, though the only one that we could set against measurement was too wide."]}, "run_times": {"this_property": ["Our DFT code, r²SCAN+U single point with Bader charges (42 atoms, 72 k-points, spin-polarised): 3.5 min on 16 vCPUs (AMD EPYC)."]}}